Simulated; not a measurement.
{"material": "K(110) on CoSi₂(111) (fluorite structure)", "family": "metal films on silicides and a germanide", "design": {"metal": "K(110)", "substrate": "CoSi2(111)"}, "interface": "K(110) on CoSi₂(111) (fluorite structure)", "metal_structure": "bcc", "model": "A clean film on a clean face, at 0 K. It is strained to a common cell with at least six of its atoms to a layer, and never to a smaller one or a multiple of that, even where the two lattices match, so it usually meets the face at many different sites. The work of adhesion is the work to part them, or twice the metal's surface energy if that is less. The contact angle follows from it by the Young–Dupré equation.", "method": "r²SCAN+rVV10 with PAW at 450 eV, in the DFT code. The learned potential PET-MAD searched for the face's reconstruction and the film's placing, and DFT relaxed the lowest that it found, with the ceramic's lower half held and the film's outer layers rigid. There is no dipole correction. Each material's crystal and surface energy, and an insulator's band edges, were calculated once beforehand, and aren't among this design's timed runs.", "check_against_measurements": {"summary": "No measurement of wetting was found for these crystals, so the values are unchecked. On insulating oxides and halides, the same method's changes were 0.73 J/m² off, against 0.84 for predicting none.", "properties": {}}, "known_limit": "The work to part is the strained film's, while the metal's surface energy is the unstrained one. The contact angle, the cap on the work of adhesion and any interface energy therefore mix the two, and may be biased where the strain changes the film's area by over 5%, as it does in this cell. The size of that bias wasn't calculated.", "caution": "Some of these results are doubtful; see the notes after them.", "work_of_adhesion_J_per_m2": 0.26, "work_to_part_J_per_m2": 1.3, "work_to_part_before_sides_relax_J_per_m2": 1.42, "work_to_part_by_PET_MAD_J_per_m2": 0.91, "given_back_as_sides_relax_J_per_m2": {"film": 0.1, "ceramic": 0.03}, "contact_angle_degrees": 0, "metal_surface_energy_J_per_m2": 0.13, "ceramic_surface_energy_mean_of_both_faces_J_per_m2": 1.98, "first_layer_above_highest_ceramic_atom_angstrom": 2.5, "first_layer_to_nearest_ceramic_atom": {"K–Si": {"least_angstrom": 3.11, "mean_angstrom": 3.17, "film_atoms": 7, "film_atoms_near_the_least": 7, "near_means_within_angstrom": 0.35}, "K–Co": {"least_angstrom": 3.38, "mean_angstrom": 3.58, "film_atoms": 7, "film_atoms_near_the_least": 7, "near_means_within_angstrom": 0.35}}, "in_the_top_angstrom_of_a_cell_of_the_bare_face": "1 Si and 1 Co", "area_angstrom2": 146.4, "film_principal_strains": [0.051, 0.0012], "angle_as_laid_between_film_shortest_in_plane_bond_and_face_shortest_repeat_degrees": 23.4, "k_mesh": [4, 2, 1], "crystals": ["CoSi₂ is indexed in Fm-3m, with a = 5.308 Å, as DFT relaxed it. It started from the Crystallography Open Database's entry 1008148, which PET-MAD relaxed first."], "structure_relaxed_by_PET_MAD": {"cell_angstrom": [[7.506, 0.0, 0.0], [-3.753, 19.502, 0.0], [0.0, 0.0, 32.431]], "elements": ["Si", "Si", "Si", "Si", "Si", "Si", "Si", "Si", "Si", "Si", "Si", "Si", "Co", "Co", "Co", "Co", "Co", "Co", "Co", "Co", "Co", "Co", "Co", "Co", "Si", "Si", "Si", "Si", "Si", "Si", "Si", "Si", "Si", "Si", "Si", "Si", "Si", "Si", "Si", "Si", "Si", "Si", "Si", "Si", "Si", "Si", "Si", "Si", "Co", "Co", "Co", "Co", "Co", "Co", "Co", "Co", "Co", "Co", "Co", "Co", "Si", "Si", "Si", "Si", "Si", "Si", "Si", "Si", "Si", "Si", "Si", "Si", "Si", "Si", "Si", "Si", "Si", "Si", "Si", "Si", "Si", "Si", "Si", "Si", "Co", "Co", "Co", "Co", "Co", "Co", "Co", "Co", "Co", "Co", "Co", "Co", "Si", "Si", "Si", "Si", "Si", "Si", "Si", "Si", "Si", "Si", "Si", "Si", "K", "K", "K", "K", "K", "K", "K", "K", "K", "K", "K", "K", "K", "K", "K", "K", "K", "K", "K", "K", "K", "K", "K", "K", "K", "K", "K", "K"], "positions_angstrom": [[1.881, 18.424, 5.5], [1.881, 11.924, 5.5], [3.758, 15.174, 5.5], [-1.872, 18.424, 5.5], [3.758, 8.673, 5.5], [-1.872, 11.924, 5.5], [0.005, 15.174, 5.5], [3.758, 2.173, 5.5], [5.635, 5.423, 5.5], [0.005, 8.673, 5.5], [0.005, 2.173, 5.5], [1.881, 5.423, 5.5], [0.007, 17.342, 6.154], [0.007, 10.841, 6.154], [1.884, 14.092, 6.154], [3.76, 17.342, 6.154], [1.884, 7.591, 6.154], [3.76, 10.841, 6.154], [-1.869, 14.092, 6.154], [1.884, 1.09, 6.154], [3.76, 4.341, 6.154], [5.637, 7.591, 6.154], [5.637, 1.09, 6.154], [0.007, 4.341, 6.154], [-1.869, 16.259, 6.939], [-1.869, 9.758, 6.939], [0.008, 13.008, 6.939], [1.884, 16.259, 6.939], [0.008, 6.508, 6.939], [1.884, 9.758, 6.939], [3.761, 13.008, 6.939], [0.008, 0.007, 6.939], [1.884, 3.257, 6.939], [3.761, 6.508, 6.939], [3.761, 0.007, 6.939], [5.638, 3.257, 6.939], [0.0, 17.335, 8.44], [0.0, 10.834, 8.44], [1.877, 14.085, 8.44], [3.753, 17.335, 8.44], [1.877, 7.584, 8.44], [3.753, 10.834, 8.44], [-1.876, 14.085, 8.44], [1.877, 1.084, 8.44], [3.753, 4.334, 8.44], [5.63, 7.584, 8.44], [5.63, 1.084, 8.44], [0.0, 4.334, 8.44], [-1.877, 16.252, 9.237], [-1.877, 9.751, 9.237], [-0.0, 13.001, 9.237], [1.877, 16.252, 9.237], [-0.0, 6.501, 9.237], [1.877, 9.751, 9.237], [3.753, 13.001, 9.237], [0.0, 0.0, 9.237], [1.877, 3.25, 9.237], [3.753, 6.501, 9.237], [3.753, -0.0, 9.237], [5.63, 3.25, 9.237], [1.879, 18.42, 10.032], [1.878, 11.916, 10.025], [3.754, 15.17, 10.007], [-1.873, 18.419, 10.022], [3.754, 8.672, 10.01], [-1.874, 11.921, 10.01], [0.002, 15.168, 10.018], [3.757, 2.171, 10.018], [5.633, 5.421, 10.008], [0.002, 8.667, 10.022], [0.003, 2.168, 10.02], [1.879, 5.417, 10.022], [-1.879, 16.251, 11.527], [5.638, 9.752, 11.522], [0.007, 12.986, 11.526], [1.878, 16.251, 11.528], [0.019, 6.494, 11.525], [1.869, 9.74, 11.528], [3.752, 12.996, 11.523], [3.762, 19.499, 11.536], [1.876, 3.244, 11.529], [3.746, 6.506, 11.52], [0.003, 19.504, 11.531], [5.649, 3.252, 11.523], [1.876, 18.415, 12.381], [1.88, 11.896, 12.366], [3.741, 15.168, 12.327], [-1.862, 18.416, 12.356], [3.742, 8.676, 12.331], [-1.864, 11.919, 12.332], [-0.001, 15.147, 12.347], [3.761, 2.181, 12.346], [5.644, 5.432, 12.322], [-0.001, 8.649, 12.36], [0.003, 2.16, 12.354], [1.885, 5.403, 12.362], [0.002, 17.297, 12.91], [-0.003, 10.806, 12.935], [1.874, 14.061, 12.912], [3.772, 17.339, 12.934], [1.884, 7.564, 12.947], [3.785, 10.849, 12.903], [-1.906, 14.098, 12.901], [1.892, 1.096, 12.943], [3.796, 4.357, 12.882], [5.595, 7.606, 12.882], [5.618, 1.1, 12.917], [-0.007, 4.323, 12.938], [2.824, 15.608, 15.579], [7.436, 19.154, 15.468], [3.674, 19.816, 15.475], [6.047, 23.151, 15.531], [3.241, 26.045, 15.448], [6.206, 29.098, 15.522], [7.093, 12.838, 15.45], [2.51, 12.592, 19.507], [6.333, 15.568, 19.16], [2.52, 18.117, 19.622], [6.242, 20.838, 19.636], [2.463, 23.361, 19.15], [6.218, 26.318, 19.501], [2.509, 29.212, 19.203], [2.666, 15.309, 23.182], [6.42, 18.095, 23.182], [2.666, 20.881, 23.182], [6.42, 23.667, 23.182], [2.666, 26.453, 23.182], [6.42, 29.239, 23.182], [6.42, 12.523, 23.182], [2.666, 12.523, 26.931], [6.42, 15.309, 26.931], [2.666, 18.095, 26.931], [6.42, 20.881, 26.931], [2.666, 23.667, 26.931], [6.42, 26.453, 26.931], [2.666, 29.239, 26.931]]}, "structure_relaxed_by_DFT": {"cell_angstrom": [[7.506, 0.0, 0.0], [-3.753, 19.502, 0.0], [0.0, 0.0, 32.431]], "elements": ["Si", "Si", "Si", "Si", "Si", "Si", "Si", "Si", "Si", "Si", "Si", "Si", "Co", "Co", "Co", "Co", "Co", "Co", "Co", "Co", "Co", "Co", "Co", "Co", "Si", "Si", "Si", "Si", "Si", "Si", "Si", "Si", "Si", "Si", "Si", "Si", "Si", "Si", "Si", "Si", "Si", "Si", "Si", "Si", "Si", "Si", "Si", "Si", "Co", "Co", "Co", "Co", "Co", "Co", "Co", "Co", "Co", "Co", "Co", "Co", "Si", "Si", "Si", "Si", "Si", "Si", "Si", "Si", "Si", "Si", "Si", "Si", "Si", "Si", "Si", "Si", "Si", "Si", "Si", "Si", "Si", "Si", "Si", "Si", "Co", "Co", "Co", "Co", "Co", "Co", "Co", "Co", "Co", "Co", "Co", "Co", "Si", "Si", "Si", "Si", "Si", "Si", "Si", "Si", "Si", "Si", "Si", "Si", "K", "K", "K", "K", "K", "K", "K", "K", "K", "K", "K", "K", "K", "K", "K", "K", "K", "K", "K", "K", "K", "K", "K", "K", "K", "K", "K", "K"], "positions_angstrom": [[1.881, 18.424, 5.5], [1.881, 11.924, 5.5], [3.758, 15.174, 5.5], [-1.872, 18.424, 5.5], [3.758, 8.673, 5.5], [-1.872, 11.924, 5.5], [0.005, 15.174, 5.5], [3.758, 2.173, 5.5], [5.635, 5.423, 5.5], [0.005, 8.673, 5.5], [0.005, 2.173, 5.5], [1.881, 5.423, 5.5], [0.007, 17.342, 6.154], [0.007, 10.841, 6.154], [1.884, 14.092, 6.154], [3.76, 17.342, 6.154], [1.884, 7.591, 6.154], [3.76, 10.841, 6.154], [-1.869, 14.092, 6.154], [1.884, 1.09, 6.154], [3.76, 4.341, 6.154], [5.637, 7.591, 6.154], [5.637, 1.09, 6.154], [0.007, 4.341, 6.154], [-1.869, 16.259, 6.939], [-1.869, 9.758, 6.939], [0.008, 13.008, 6.939], [1.884, 16.259, 6.939], [0.008, 6.508, 6.939], [1.884, 9.758, 6.939], [3.761, 13.008, 6.939], [0.008, 0.007, 6.939], [1.884, 3.257, 6.939], [3.761, 6.508, 6.939], [3.761, 0.007, 6.939], [5.638, 3.257, 6.939], [0.0, 17.335, 8.44], [0.0, 10.834, 8.44], [1.877, 14.085, 8.44], [3.753, 17.335, 8.44], [1.877, 7.584, 8.44], [3.753, 10.834, 8.44], [-1.876, 14.085, 8.44], [1.877, 1.084, 8.44], [3.753, 4.334, 8.44], [5.63, 7.584, 8.44], [5.63, 1.084, 8.44], [0.0, 4.334, 8.44], [-1.877, 16.252, 9.237], [-1.877, 9.751, 9.237], [0.0, 13.001, 9.237], [1.877, 16.252, 9.237], [0.0, 6.501, 9.237], [1.877, 9.751, 9.237], [3.753, 13.001, 9.237], [0.0, 0.0, 9.237], [1.877, 3.25, 9.237], [3.753, 6.501, 9.237], [3.753, 0.0, 9.237], [5.63, 3.25, 9.237], [1.878, 18.419, 10.049], [1.878, 11.915, 10.042], [3.752, 15.17, 10.02], [-1.873, 18.42, 10.039], [3.752, 8.672, 10.025], [-1.874, 11.92, 10.026], [0.0, 15.166, 10.035], [3.755, 2.171, 10.035], [5.633, 5.422, 10.022], [0.001, 8.666, 10.04], [0.003, 2.167, 10.036], [1.879, 5.416, 10.039], [-1.881, 16.257, 11.526], [5.636, 9.761, 11.524], [0.006, 12.993, 11.522], [1.87, 16.26, 11.526], [0.019, 6.502, 11.521], [1.862, 9.748, 11.523], [3.748, 13.003, 11.523], [3.758, 19.503, 11.531], [1.872, 3.254, 11.524], [3.742, 6.514, 11.521], [0.002, 19.512, 11.529], [5.645, 3.263, 11.523], [1.873, 18.426, 12.378], [1.876, 11.9, 12.362], [3.734, 15.178, 12.318], [-1.862, 18.425, 12.357], [3.735, 8.69, 12.326], [-1.862, 11.932, 12.331], [-0.004, 15.153, 12.345], [3.758, 2.191, 12.345], [5.646, 5.446, 12.319], [-0.001, 8.652, 12.359], [0.004, 2.164, 12.35], [1.883, 5.406, 12.359], [0.002, 17.296, 12.93], [-0.006, 10.807, 12.961], [1.873, 14.062, 12.927], [3.77, 17.339, 12.943], [1.886, 7.564, 12.967], [3.789, 10.86, 12.918], [-1.914, 14.108, 12.919], [1.894, 1.101, 12.95], [3.802, 4.366, 12.9], [5.588, 7.617, 12.896], [5.617, 1.112, 12.931], [-0.012, 4.326, 12.954], [2.92, 15.559, 15.579], [7.483, 19.219, 15.437], [3.701, 19.682, 15.413], [5.932, 23.087, 15.47], [3.26, 26.042, 15.444], [6.129, 29.146, 15.487], [7.136, 12.905, 15.432], [2.556, 12.594, 19.479], [6.318, 15.543, 19.241], [2.517, 18.13, 19.618], [6.234, 20.826, 19.623], [2.476, 23.393, 19.216], [6.261, 26.309, 19.454], [2.533, 29.22, 19.259], [2.661, 15.306, 23.193], [6.414, 18.092, 23.193], [2.661, 20.878, 23.193], [6.414, 23.664, 23.193], [2.661, 26.45, 23.193], [6.414, 29.236, 23.193], [6.414, 12.52, 23.193], [2.661, 12.52, 26.942], [6.414, 15.306, 26.942], [2.661, 18.092, 26.942], [6.414, 20.878, 26.942], [2.661, 23.664, 26.942], [6.414, 26.45, 26.942], [2.661, 29.236, 26.942]]}, "work_of_adhesion_is_capped": "The calculated work to part is larger than the metal's own work of cohesion, so the work of adhesion is the latter. The work to part is the interface's, and a margin of under about 0.1 J/m² doesn't settle which would break first.", "notes_on_the_results": {"warnings": ["The first layer's atoms have moved sideways against one another by 0.9 Å in rms, so that layer has turned or rearranged under the rest of the film, and the results are for that structure. In PET-MAD this placing takes 0.91 J/m² to part, against a median of 0.91 for all 16."]}, "run_times": ["search of a film's placings with PET-MAD (136 atoms): 79 s on 16 vCPUs (Intel Xeon).", "r²SCAN+rVV10 relaxation of a slab, 5 runs (28 to 136 atoms): 17 to 509 s each on 16 vCPUs (AMD EPYC, Intel Xeon)."]}